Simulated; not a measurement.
{"formula": "V2Al", "space_group": "I4/mmm", "property": "magnetic moments under pressure", "method": {"name": "r²SCAN, from cells of slightly less and more volume with the shape and atoms relaxed, at 0 K", "program": "dft", "known_error": "In our tests of r²SCAN on three strongly magnetic metals, the net moment's fall with pressure was within 12% of the measured one in two of them, but three times too small in YFe₂, and in 29 crystals whose d ln m/d ln V was 1 or more, another meta-GGA found no magnetic order in half, and typically differed by a factor of two in the rest."}, "caution": "The crystal's structure or ground state is in some doubt; see the notes after the results.", "structure": {"cell": {"a": 3.121, "c": 8.696}, "sites": [["V", "4e", 0, 0, 0.3182], ["Al", "2a", 0, 0, 0]], "relaxed_in": "r²SCAN", "starting_structure": "a calculated one from the Open Quantum Materials Database"}, "values": {"log_moment_slope_with_log_volume": 14.1, "hydrostatic_bulk_modulus_GPa": 125}, "ground_state": {"method": "r²SCAN", "program": "dft", "energy_above_hull_meV_per_atom": 76, "magnetic_order": "antiferromagnetic", "kind_of_order_is_decided_in_this_method": false}, "notes_on_the_results": {"notes": ["With 2% less and more volume (steps of 0.02 in ln V), and the shape and atoms relaxed, in the same magnetic order, the pressure changes by +2.68 and −2.31 GPa, which is a bulk modulus of 125 GPa. Each 1% of volume changes a by 0.36% and c by 0.29%.", "The integral of the spin density's size, which is 0.56 μB per atom, changes by −29.28% when squeezed and by +27.05% when stretched, so d ln m/d ln V is 14.08.", "The remaining notes are on the crystal's structure and ground state.", "The magnetic order is undecided, since the lowest states are too close to rank with confidence. DFT often gives a metal weak moments that the real one lacks, so this one's may not be real."]}, "run_times": {"this_property": ["r²SCAN relaxation in a fixed cell, 9 runs (3 atoms, 5,400 k-points, spin-polarised): from 13 s (1 step) to 27 s (3 steps) on 16 vCPUs (AMD EPYC), summing to 3.0 min."]}}